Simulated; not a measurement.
{"formula": "MgZnGa14", "space_group": "Cmmm", "property": "Bader charges", "method": {"name": "r²SCAN, with Bader's analysis of the density", "program": "our DFT code", "known_error": "In our tests on over 100 crystals, our DFT code's and VASP's mean charges of an element differed by 0.01 e in the median, and by about 0.3 e at most, in perchlorates, where our DFT code's match a calculation with all the electrons."}, "notes": ["Sites are numbered by element in the order of the structure's list, and are given only where an element's atoms differ by 0.05 e or more.", "A Bader charge is not an oxidation state: in a salt it's usually smaller, and in an alloy it also counts how the atoms share the space.", "Our own script averages the atoms' charges, and gives any maximum of the density on a bond between two like atoms of a non-metal or metalloid to those atoms.", "Electrons between the atoms, as in an electride, count as an atom's unless the density has a maximum there."], "values": {"mean_charges_e": {"Mg": 1.56, "Zn": 0.1, "Ga": -0.12}, "charges_of_unlike_sites_e": {"Ga1": 0.02, "Ga2": 0.02, "Ga3": -0.27, "Ga4": 0.0, "Ga5": -0.14, "Ga6": -0.15}, "mean_basin_volumes_Å3": {"Mg": 6.3, "Zn": 15.6, "Ga": 18.6}}, "structure": {"cell": {"a": 8.213, "b": 8.454, "c": 8.127}, "sites": [["Mg", "2a", 0, 0, 0], ["Zn", "2b", 0.5, 0, 0], ["Ga", "2c", 0.5, 0, 0.5], ["Ga", "2d", 0, 0, 0.5], ["Ga", "4e", 0.25, 0.25, 0], ["Ga", "4f", 0.25, 0.25, 0.5], ["Ga", "8n", 0, 0.2531, 0.2473], ["Ga", "8o", 0.2553, 0, 0.249]], "relaxed_in": "r²SCAN", "starting_structure": "a calculated one from the Alexandria database"}, "ground_state": {"method": "r²SCAN", "program": "our DFT code", "energy_above_hull_meV_per_atom": 126, "magnetic_order": "none"}, "run_times": {"this_property": ["Our DFT code, r²SCAN single point with Bader charges (16 atoms, 810 k-points): 56 s on 16 vCPUs (AMD EPYC)."]}}